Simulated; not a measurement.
{"formula": "La3Ni4Si2", "space_group": "C2/m", "property": "Bader charges", "method": {"name": "r²SCAN, with Bader's analysis of the density", "program": "our DFT code", "known_error": "In our tests on over 100 crystals, our DFT code's and VASP's mean charges of an element differed by 0.01 e in the median, and by about 0.3 e at most, in perchlorates, where our DFT code's match a calculation with all the electrons."}, "notes": ["Sites are numbered by element in the order of the structure's list, and are given only where an element's atoms differ by 0.05 e or more.", "A Bader charge is not an oxidation state: in a salt it's usually smaller, and in an alloy it also counts how the atoms share the space.", "Our own script averages the atoms' charges, and gives any maximum of the density on a bond between two like atoms of a non-metal or metalloid to those atoms.", "Electrons between the atoms, as in an electride, count as an atom's unless the density has a maximum there."], "values": {"mean_charges_e": {"La": 1.36, "Ni": -0.8, "Si": -0.45}, "charges_of_unlike_sites_e": {"La1": 1.44, "La2": 1.32, "Ni1": -0.76, "Ni2": -0.84}, "mean_basin_volumes_Å3": {"La": 22.7, "Ni": 17.9, "Si": 18.6}}, "structure": {"cell": {"a": 11.318, "b": 4.048, "c": 8.342, "beta": 112.25}, "sites": [["La", "2a", 0, 0, 0], ["La", "4i", 0.3737, 0, 0.3046], ["Ni", "4i", 0.1696, 0, 0.4386], ["Ni", "4i", 0.2782, 0, 0.9347], ["Si", "4i", 0.3453, 0, 0.6963]], "relaxed_in": "r²SCAN", "starting_structure": "a calculated one from the Alexandria database"}, "ground_state": {"method": "r²SCAN", "program": "our DFT code", "energy_above_hull_meV_per_atom": 37, "magnetic_order": "none"}, "run_times": {"this_property": ["Our DFT code, r²SCAN single point with Bader charges (9 atoms, 480 k-points): 18 s on 16 vCPUs (AMD EPYC)."]}}